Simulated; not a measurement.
{"formula": "FeP3O9", "space_group": "P-1", "property": "effective masses", "method": {"name": "r²SCAN+U without spin–orbit coupling or phonons, as the bare bands' conductivity masses, averaged over each edge's carriers at 300 K", "program": "The DFT code and BoltzTraP2 26.3.1"}, "notes": ["A carrier's mass is the harmonic mean over directions.", "The distance to the next band is the least at one k-point, among the states within 0.1 eV of the edge.", "The moments are held in their order, which a real crystal may have lost at 300 K. Another order, even of nearly the same energy, can halve or double a heavy mass.", "Values are capped at 50 mₑ. A heavier mass is only rough, and the interpolation's noise can make it far too light.", "These masses can depend strongly on the U, and with the same U two codes differed by a quarter in one of our tests. Real carriers in such a crystal may hop as small polarons, which are left out.", "The remaining notes are on the crystal's structure and ground state.", "In our tests on oxides, the gap in r²SCAN with a U missed measured ones by 0.5 eV on average, and was about as often too wide as too narrow.", "r²SCAN+U can choose the wrong magnetic order, or give one to a crystal that really has none."], "caution": "Some of these results are doubtful; see the notes after them.", "values": {"electron_mass_mₑ": "over 50", "electron_masses_by_direction_mₑ": {"at 3° from c": "over 50", "at 12° from [1−10]": "over 50", "at 14° from [110]": "over 50"}, "electron_density_of_states_mass_mₑ": 22, "effective_density_of_conduction_states_at_300_K_per_cm3": 2.5e+21, "distance_to_the_next_conduction_band_of_its_spin_eV": 0.01, "hole_mass_mₑ": 9.9, "hole_masses_by_direction_mₑ": {"at 12° from the normal to the ab plane": 6.3, "at 4° from [110]": 8.5, "at 11° from [1−10]": 34}, "hole_density_of_states_mass_mₑ": 6.9, "effective_density_of_valence_states_at_300_K_per_cm3": 4.6e+20, "distance_to_the_next_valence_band_of_its_spin_eV": 0.0}, "structure": {"cell": {"a": 6.573, "b": 6.822, "c": 7.269, "alpha": 102.44, "beta": 92.68, "gamma": 93.59}, "sites": [["Fe", "2i", 0.1585, 0.0991, 0.3584], ["P", "2i", 0.1422, 0.2109, 0.9488], ["P", "2i", 0.3326, 0.4475, 0.7051], ["P", "2i", 0.3353, 0.8889, 0.7037], ["O", "2i", 0.0525, 0.8534, 0.1706], ["O", "2i", 0.1265, 0.2497, 0.1576], ["O", "2i", 0.1689, 0.9202, 0.563], ["O", "2i", 0.1746, 0.3416, 0.5526], ["O", "2i", 0.2514, 0.4036, 0.902], ["O", "2i", 0.2878, 0.6818, 0.7547], ["O", "2i", 0.3023, 0.0409, 0.8977], ["O", "2i", 0.4488, 0.0769, 0.3393], ["O", "2i", 0.452, 0.5862, 0.3129]], "relaxed_in": "r²SCAN+U (U = 2.5 eV on Fe)", "starting_structure": "a calculated one from the Alexandria database"}, "ground_state": {"method": "r²SCAN+U", "program": "dft", "energy_above_hull_meV_per_atom": 61, "magnetic_order": "antiferromagnetic"}, "notes_on_the_results": {"notes": ["Electrons: 76 mₑ at 3° from c, 700 at 12° from [1−10] and 1800 at 14° from [110], with a harmonic mean of 200. Their density-of-states mass, with all bands and valleys, is 21.6 mₑ. At the edge's own wavevector, the next band of its spin lies 0.06 eV higher. Among the states within 0.1 eV of the edge, that vertical distance falls to about 0.01 eV.", "The magnetic cell is twice as large as the crystal's primitive cell. That folds the bands, so the next band can be the same one, brought from another wavevector.", "The remaining notes are on the crystal's structure and ground state.", "The crystal lies 61 meV per atom above another structure of this formula, a measured one (COD 1520966) in space group Cc."], "on_the_method": {"known_error": "We have no test on magnets or on bands as narrow as its electrons' and holes', whose masses depend strongly on the functional and the U, and whose real carriers often hop as small polarons."}}, "run_times": {"this_property": ["r²SCAN+U single point with band energies, 6 runs (52 atoms, 72 k-points, spin-polarised): from 59 s (bands at 46 k-points) to 5.4 min (bands at 160 k-points) on 16 vCPUs, summing to 16 min.", "BoltzTraP2, band interpolation and Boltzmann transport (52 atoms, 28 bands, 201 irreducible k-points): 6 s on 4 vCPUs (AMD EPYC).", "Together these used 4.4 vCPU-hours."]}}